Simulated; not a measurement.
{"series": "The residual resistivity of Ru (hcp) with Re on sites of Ru", "what_changes": "their number", "about": "These values are gathered from the members' own records, and the series may have further members that aren't given here. A pair of members is compared in the methods that have both. The methods disagree on it if two put it in opposite orders, each by more than any stated margin, and it's otherwise too close to tell if one is within that margin. Signs are counted likewise. A percentage is null where the mean size is within the margin. Agreement between methods doesn't show that they're right.", "quantities": [{"quantity": "the residual resistivity, in µΩ·cm", "methods_and_checks": ["The Kubo–Greenwood formula on plane-wave DFT in VASP, with our own extrapolation from an added scattering rate η to none, in three random supercells of about 200 sites, with their atoms at rest after relaxations by a learned potential and then PBEsol. The cells' scatter leaves a value unsure by several per cent or more, in all the methods alike, so close members' order is unsure. We didn't calculate whether a crystal would hold so much disorder. We compared about 680 of our results with about 3 defects for each 100 sites, in PBEsol, with the dilute limit by another method and program, which they needn't match exactly. In hosts with ample carriers, about 530 defects with no spin gave a median of 0.99 times that limit, with four fifths between 0.78 and 1.22 times, and all between 0.3 and 2.5. Another 70 weak scatterers, whose limit is under 5 µΩ·cm, gave 0.8 to 2.3 times, and 34 that were run with spin 0.2 to 1.9. In semimetals and other hosts with few carriers, 46 gave 0.1 to 3.3 times. That leaves out the cases that we call unresolved and ten whose guests lay in another place, and no larger amount was compared. The functionals share these errors, so their spread is no bound on them. This method narrowly passed its lab check on crystals. r²SCAN (or PBEsol, for three with moments) was off by a factor of 1.32 on average, where our limit for passing is 1.35, against the measured residual resistivities of 21 crystals with 2 to 26% of vacancies or solutes. It gave 0.6 to 1.3 times the measured value, but 3.5 times for one nitride whose perfect crystal is unstable. It put in the right order all ten pairs that differ only in amount, and whose measured values differ by over 20%. None had interstitials or exchanged atoms, and none was of NiAl, TiN, Ru, Mo, Rh or Ir."], "members": [{"member": "6.2 for each 100 of all its sites", "r²SCAN": 3.7, "PBEsol": 3.5, "LDA": 3.5}, {"member": "25.0 for each 100 of all its sites", "r²SCAN": 13.3, "PBEsol": 12.8, "LDA": 12.7}], "agreement": {"margin": 2.0, "all methods": {"on_each_member's_sign": {"agree": 2, "disagree": 0}, "on_each_pair's_order": {"agree": 1, "disagree": 0}}, "PBEsol against r²SCAN": {"on_each_member's_sign": {"agree": 2, "disagree": 0}, "on_each_pair's_order": {"agree": 1, "disagree": 0}, "mean_difference": -0.35, "mean_absolute_difference_as_percent_of_the_mean_size": 4.1, "mean_absolute_difference_in_changes_between_members_as_percent_of_their_mean_size": 3.1}, "LDA against r²SCAN": {"on_each_member's_sign": {"agree": 2, "disagree": 0}, "on_each_pair's_order": {"agree": 1, "disagree": 0}, "mean_difference": -0.4, "mean_absolute_difference_as_percent_of_the_mean_size": 4.7, "mean_absolute_difference_in_changes_between_members_as_percent_of_their_mean_size": 4.2}}}]}